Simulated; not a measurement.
{"formula": "Na2Co2TeO6", "space_group": "C2/m", "property": "effective masses", "method": {"name": "r²SCAN+U without spin–orbit coupling or phonons, as the bare bands' conductivity masses, averaged over each edge's carriers at 300 K", "program": "The DFT code and BoltzTraP2 26.3.1"}, "notes": ["A carrier's mass is the harmonic mean over directions.", "The distance to the next band is the least at one k-point, among the states within 0.1 eV of the edge.", "The masses are averaged over magnetic domains.", "The moments are held in their order, which a real crystal may have lost at 300 K. Another order, even of nearly the same energy, can halve or double a heavy mass.", "Values are capped at 50 mₑ. A heavier mass is only rough, and the interpolation's noise can make it far too light.", "These masses can depend strongly on the U, and with the same U two codes differed by a quarter in one of our tests. Real carriers in such a crystal may hop as small polarons, which are left out.", "The remaining notes are on the crystal's structure and ground state.", "In our tests on oxides, the gap in r²SCAN with a U missed measured ones by 0.5 eV on average, and was about as often too wide as too narrow.", "r²SCAN+U can choose the wrong magnetic order, or give one to a crystal that really has none."], "caution": "Some of these results are doubtful; see the notes after them.", "values": {"electron_mass_mₑ": 0.53, "electron_masses_by_direction_mₑ": {"along b": 0.45, "at 2° from a": 0.48, "at 2° from the normal to the ab plane": 0.73}, "electron_density_of_states_mass_mₑ": 0.52, "effective_density_of_conduction_states_at_300_K_per_cm3": 9.5e+18, "distance_to_the_next_conduction_band_of_its_spin_eV": 1.03, "hole_mass_mₑ": 17, "hole_masses_by_direction_mₑ": {"along a": 8.7, "along b": 16, "normal to the ab plane": "over 50"}, "hole_density_of_states_mass_mₑ": 19, "effective_density_of_valence_states_at_300_K_per_cm3": 2e+21, "distance_to_the_next_valence_band_of_its_spin_eV": 0.06}, "structure": {"cell": {"a": 5.368, "b": 9.081, "c": 5.749, "beta": 109.62}, "sites": [["Na", "4g", 0, 0.1781, 0], ["Co", "4h", 0, 0.3358, 0.5], ["Te", "2c", 0, 0, 0.5], ["O", "4i", 0.2322, 0, 0.3041], ["O", "8j", 0.2201, 0.1569, 0.6961]], "relaxed_in": "r²SCAN+U (U = 2.3 eV on Co)", "starting_structure": "a calculated one from the Open Quantum Materials Database"}, "ground_state": {"method": "r²SCAN+U", "program": "dft", "energy_above_hull_meV_per_atom": 0, "magnetic_order": "antiferromagnetic"}, "notes_on_the_results": {"notes": ["Holes: 8.74 mₑ along a, 16.5 along b and 380 normal to the ab plane, with a harmonic mean of 16.9. Their density-of-states mass, with all bands and valleys, is 18.6 mₑ. At the edge's own wavevector, the next band of its spin lies 0.39 eV lower. Among the states within 0.1 eV of the edge, that vertical distance falls to about 0.06 eV.", "The magnetic cell is twice as large as the crystal's primitive cell. That folds the bands, so the next band can be the same one, brought from another wavevector."], "on_the_method": {"known_error": "We have no test on magnets or on bands as narrow as its holes', whose masses depend strongly on the functional and the U, and whose real carriers often hop as small polarons."}}, "run_times": {"this_property": ["r²SCAN+U single point with band energies, 6 runs (22 atoms, 144 k-points, spin-polarised): from 28 s (bands at 1 k-point) to 2.8 min (bands at 320 k-points) on 16 vCPUs, summing to 8.7 min.", "BoltzTraP2, band interpolation and Boltzmann transport (22 atoms, 10 bands, 608 irreducible k-points): 10 s on 4 vCPUs (Intel Xeon).", "Together these used 2.3 vCPU-hours."]}}